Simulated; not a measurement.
{"formula": "Mg2RhIrO8", "space_group": "Cmmm", "property": "optical response and colour of a metal", "method": {"name": "r²SCAN", "program": "dft", "known_error": "In our tests on 21 metals, its reflectance near 633 nm missed the measured one by 4 percentage points in the median, but by 19 to 28 in copper, TiN and AuAl₂, and in an earlier test by 38 in VN."}, "notes": ["The spectrum is that of independent particles, without local fields or spin–orbit coupling. The free electrons' damping isn't calculated, but taken as 0.1 eV. The transitions between bands are smeared by 0.1 eV, and their lifetimes, which would smooth peaks and dips, are left out.", "A reflectance is a flat surface's at normal incidence, and the colour is that of its mirror reflection in daylight. They and ε are means over polarisations. The film is free-standing and has that mean ε, and the sunlight is AM1.5G. The sphere is far smaller than the wavelength, and a value for a range is a mean over photon energy. The dip is the lowest clear local minimum from 390 to 750 nm, and its place is only rough.", "These are the figures of the magnetic order that is given, and can change much with that order. The plasma energy and colour can be far off if the moments are false.", "The remaining notes are on the crystal's structure and ground state.", "Without a U, r²SCAN can turn an insulating oxide or halide with moments into a metal.", "The magnetic orders were compared without spin–orbit coupling, which is strong on Rh, and can change which is lowest.", "r²SCAN can give a metal moments that are too large, or that the real one lacks, and can choose the wrong order."], "caution": "Some of these results are doubtful; see the notes after them.", "values": {"unscreened_plasma_energy_of_free_electrons_eV": null, "polarisation_of_plasmon_and_onset": "none, as they are those of the mean ε", "lowest_plasmon_eV": null, "interband_onset_eV": null, "reflectance_percent": {"450 nm": 28, "550 nm": 41, "633 nm": 46, "650 nm": 45}, "permittivity_at_633_nm": {"ε1": 3.2, "ε2": 17}, "dip_in_reflectance": {"wavelength_nm": 400, "reflectance_percent": 17}, "interband_ε2": {"0.5 eV": 7.8, "0.75 eV": 11, "1 eV": 9.7, "1.25 eV": 8.6, "1.5 eV": 10, "2 eV": 16, "3 eV": 3.3, "5 eV": 3.9}, "colour_CIELAB": {"L*": 71, "a*": 1, "b*": 18, "C*": 18}, "sunlight_absorbed_by_an_opaque_piece_percent": 63, "daylight_through_a_10_nm_film_percent": 39, "width_of_hyperbolic_range_eV": 0.0, "absorption_of_a_small_sphere_in_water_um2_per_um3": {"400 to 700 nm": 24, "700 to 1350 nm": 5.0}, "mean_interband_ε2_from_800_to_2500_nm": 9.4}, "structure": {"cell": {"a": 6.406, "b": 6.575, "c": 6.143}, "sites": [["Mg", "4k", 0, 0, 0.2458], ["Rh", "2b", 0.5, 0, 0], ["Ir", "2c", 0.5, 0, 0.5], ["O", "4g", 0.2116, 0, 0], ["O", "4h", 0.2158, 0, 0.5], ["O", "8n", 0, 0.3124, 0.2559]], "relaxed_in": "r²SCAN", "starting_structure": "a calculated one from the Alexandria database"}, "ground_state": {"method": "r²SCAN", "program": "dft", "energy_above_hull_meV_per_atom": 100, "magnetic_order": "ferromagnetic", "kind_of_order_is_decided_in_this_method": false}, "notes_on_the_results": {"notes": ["In this method it is a semimetal, whose few free carriers depend on how the Fermi level is smeared. Their plasma energy comes out about 0.3 eV (0.4 along a, 0.4 along b and 0.3 along c), which is too rough to count as a value, and the plasmon gets none either.", "Up to 8 eV, the mean ε₂ of the transitions between bands has 5 peaks, of which the lowest in energy and the most prominent are 11 at 0.8 eV, 17 at 1.9 eV, 5.1 at 5.3 eV and 5.1 at 6.3 eV. It is already over 1 at 0.3 eV, the lowest energy that is looked at, so no onset is given.", "At 633 nm, by axis, ε is 6.8 + 27i along a, 2.0 + 8.9i along b and 0.88 + 14i along c. Depending on the polarisation, it reflects 55% along a, 36% along b and 47% along c, a contrast of 19 points.", "Between 0.5 and 5 eV, a small sphere of it in water absorbs with its most prominent peak at 3.94 eV, where its cross-section for each volume is 51 μm² per μm³ and ε is −2.2 + 2.6i for the polarisation that absorbs most. The sphere's plasmon needs ε₁ near −3.5 and a small ε₂.", "From 6.48 eV to 8 eV, the highest that is looked at, ε₁ is negative for one polarisation and positive for another, and that is the widest of several such stretches. But to count as hyperbolic it has to be larger in size than ε₂ in both, and no such range is 0.05 eV wide. Within that stretch it comes nearest at 7.65 eV, where ε is 2.1 + 3.6i along a, 3.8 + 5.6i along b and −1.8 + 2.7i along c.", "The remaining notes are on the crystal's structure and ground state.", "The magnetic order is undecided, since the lowest states are too close to rank with confidence."]}, "run_times": {"this_property": ["r²SCAN single point with independent-particle optics (12 atoms, 784 k-points, 196-point k-mesh for the optics, 107 bands, k·p interpolation between the k-points, spin-polarised): 48 s on 16 vCPUs (AMD EPYC)."]}}